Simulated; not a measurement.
{"material": "amorphous SiO₂/largely crystalline HfO₂ with an oxide layer of B", "family": "dipole layers between amorphous silica and largely crystalline hafnia", "design": {"dopant": "B", "codopant": null, "share": 50}, "added_cations_1e14_per_cm2": {"B": 7.26}, "method": "Learned potentials made this structure. NEP89 quenched the two films, and PET-MAD relaxed them, and then, with every mass set to 25 u, melted the middle of the stack at 5000 K, held it at 3200 K for 4.5 ps, cooled it to 1400 K in 9 ps and then to 100 K, and relaxed it. r²SCAN at 500 eV (PAW, Γ point, dipole correction) then relaxed it for up to 12 steps, towards 0.12 eV/Å. Atoms tagged 0 stayed where the potentials put them, and those tagged 2 moved as one body. A threshold shift is the vacuum step of a blank, which is the same stack with a layer of HfO₂, less this stack's.", "check_against_measurements": "This method missed its check: for six elements, differences between mean shifts were 0.32 V off, where 0.25 was allowed and predicting no change gives 0.44. That supports a large change's direction, and not its size. The other quantities are unchecked. No measured shift was compared for B.", "limits": "There is no silicon channel, gate metal or fixed charge, and the layer was put at the interface by hand. The potentials have no explicit long-range electrostatics. PET-MAD's energies favour large dipoles more than r²SCAN's do, so it probably exaggerates differences between layers. The slab's free faces can set its gap.", "note": "This is one small glass. Its step scatters by about 0.8 V from glass to glass, so only the mean of many is a prediction. A state's shares are as the DFT code divides it among the atoms, and another division would give other shares.", "caution": "Some of these results are doubtful; see the notes after them.", "zero_of_the_shifts": "The blank only adds HfO₂ to HfO₂, which should shift nothing, yet its vacuum step lies 0.26 ± 0.05 V from that of the stack with no layer, for an unknown cause. So the zero of these shifts is unsure by about that much, and those from the blank were mostly more negative than the measured ones. This layer's mean shift is negative from the blank and positive from the stack with no layer, so the calculation doesn't show which way it moves a threshold.", "threshold_shift_of_all_cells_V": {"mean": -0.07, "standard_error": 0.08, "cells": 127, "mean_from_the_stack_with_no_layer": 0.189}, "r2SCAN": {"vacuum_step_hafnia_less_silica_eV": -1.367, "slab_gap_eV": 4.299, "highest_filled_state_shares": {"O": 0.95, "Si": 0.0, "Hf": 0.04, "B": 0.0}, "lowest_empty_state_shares": {"O": 0.39, "Si": 0.0, "Hf": 0.6, "B": 0.01}, "threshold_shift_V": -0.05, "largest_force_left_eV_per_angstrom": 0.108, "dopants": {"B": {"effective_coordination_number": 3.06, "oxygen_bond_angstrom": 1.379, "share_of_its_oxygens_on_Si": 0.4, "share_of_its_oxygens_on_Hf": 0.45}}, "Si_O_Si_bridges": 42, "oxygens_on_one_Si": 12, "O_O_bonds": 0}, "structure_from_the_learned_potentials": {"cell_angstrom": [10.5, 10.5, 29.0], "elements": "O O O O O O Si O O O O O Si Si O O Si O O Si O O Si Si O O O Si O Si Si O O O O O Si O O O Si O O Si Si Si O Si Si Si Si Si O O Si Si O O O O O Si O O Si O O O O O O O Hf O Hf Hf O Hf Hf Hf O Hf O O O O O O O Hf Hf O Hf Hf O O O O Hf O O O Hf O O O O Hf O O O O O Hf O O O Hf Hf Hf O Hf O O O Hf Hf O O O O O O O O O O Hf Hf O O O Hf O B B O O B O O O B B O B O O O O O O B B", "tags": "11011101000011110100001111110101011001101010001011111001111110011000000121112121222212212121211121221121211211122111211112222122112212222121112211111111111111111111", "positions_angstrom": [[8.576, 4.223, 11.098], [3.037, 10.044, 12.646], [5.738, 10.232, 6.45], [7.428, 7.554, 12.874], [2.682, 5.508, 14.87], [4.387, 0.903, 10.808], [6.43, 6.566, 7.678], [0.042, 5.922, 11.643], [1.25, 0.537, 7.563], [0.655, 1.933, 5.442], [3.642, 8.702, 6.888], [6.142, 5.999, 9.2], [5.672, 2.802, 13.315], [4.908, 6.478, 10.18], [10.056, 1.348, 9.245], [5.36, 8.163, 14.312], [0.728, 7.141, 8.079], [2.282, 1.956, 9.538], [9.621, 7.134, 5.532], [8.644, 1.46, 8.417], [10.139, 5.967, 7.836], [3.02, 0.403, 5.77], [3.019, 4.215, 13.962], [10.103, 1.695, 12.53], [5.713, 9.685, 12.286], [8.689, 1.639, 11.741], [7.301, 6.33, 15.227], [7.51, 5.428, 16.547], [0.461, 9.756, 5.337], [5.907, 8.145, 12.772], [0.999, 1.764, 8.599], [2.534, 6.608, 11.594], [2.16, 6.698, 7.426], [0.899, 7.352, 9.651], [6.408, 2.988, 11.862], [4.944, 6.432, 6.963], [1.363, 0.512, 5.946], [7.689, 2.372, 9.43], [9.907, 1.048, 13.985], [7.773, 0.113, 8.191], [3.274, 0.662, 9.685], [8.379, 9.39, 6.02], [2.216, 2.975, 14.609], [7.14, 9.61, 7.077], [4.124, 10.233, 6.827], [3.674, 7.267, 7.598], [4.755, 1.461, 13.279], [10.28, 2.947, 6.427], [1.051, 7.11, 11.224], [8.272, 6.753, 13.994], [1.698, 9.954, 11.708], [7.791, 2.792, 11.003], [8.936, 5.357, 13.5], [0.056, 8.493, 7.483], [9.87, 8.713, 6.03], [4.48, 0.238, 12.288], [0.769, 0.776, 11.871], [0.865, 8.569, 11.943], [4.63, 3.969, 13.835], [4.35, 2.71, 17.182], [10.453, 3.306, 12.626], [9.252, 5.818, 6.48], [8.962, 2.128, 6.965], [5.293, 7.261, 11.545], [9.663, 4.688, 12.203], [9.746, 4.379, 5.836], [3.961, 7.389, 9.194], [6.796, 8.162, 7.741], [7.65, 5.815, 6.885], [4.055, 0.388, 8.321], [0.745, 3.134, 7.743], [2.281, 9.962, 10.177], [5.253, 6.635, 22.133], [7.858, 4.344, 19.394], [5.444, 8.9, 16.154], [5.322, 5.375, 18.425], [5.253, 2.751, 23.606], [6.972, 7.987, 19.266], [3.503, 4.047, 23.236], [1.58, 10.25, 17.294], [1.753, 2.752, 23.608], [7.004, 9.298, 23.234], [0.003, 0.268, 21.848], [7.003, 2.798, 21.652], [7.307, 1.538, 17.797], [5.256, 8.004, 23.604], [5.253, 10.444, 23.658], [9.339, 7.819, 14.561], [3.501, 2.797, 21.651], [1.495, 5.305, 18.305], [3.503, 9.298, 23.234], [5.604, 6.566, 19.96], [7.001, 4.048, 23.236], [0.168, 2.405, 19.48], [5.269, 9.053, 19.258], [1.612, 3.268, 18.304], [3.503, 0.27, 21.844], [4.615, 7.05, 17.137], [8.751, 6.634, 22.134], [0.007, 8.048, 21.648], [1.873, 1.586, 20.125], [8.677, 9.153, 19.505], [0.004, 9.295, 23.235], [10.483, 0.874, 18.181], [3.504, 5.52, 21.847], [7.182, 6.427, 17.816], [3.199, 0.624, 18.206], [1.753, 6.634, 22.132], [10.463, 8.888, 17.604], [1.55, 1.221, 15.998], [3.378, 4.933, 18.678], [8.754, 8.003, 23.605], [8.753, 10.444, 23.663], [5.995, 2.124, 16.317], [8.955, 0.033, 15.84], [1.824, 9.325, 19.381], [0.004, 2.795, 21.654], [8.69, 10.357, 17.763], [0.115, 8.276, 19.523], [3.543, 2.666, 18.969], [8.89, 6.494, 19.877], [5.254, 1.384, 22.133], [3.504, 8.047, 21.649], [1.753, 5.193, 23.659], [5.253, 5.194, 23.661], [6.967, 2.559, 19.572], [1.753, 1.384, 22.136], [8.754, 2.753, 23.609], [0.094, 3.08, 15.78], [5.058, 1.277, 20.001], [8.75, 5.193, 23.662], [7.002, 5.52, 21.846], [1.301, 6.652, 19.764], [7.007, 8.048, 21.648], [1.753, 8.002, 23.603], [7.006, 0.272, 21.846], [1.754, 10.443, 23.661], [3.724, 10.043, 19.79], [0.002, 4.048, 23.238], [10.155, 4.528, 19.141], [5.311, 3.694, 19.508], [8.771, 1.665, 20.027], [8.755, 1.385, 22.137], [0.001, 5.52, 21.848], [9.902, 0.043, 14.888], [3.077, 5.347, 11.562], [1.128, 7.279, 14.844], [2.588, 4.394, 12.401], [1.313, 2.44, 15.479], [6.356, 4.328, 16.849], [7.111, 9.011, 17.375], [4.119, 5.136, 10.704], [8.952, 5.142, 19.475], [0.129, 8.181, 14.796], [0.41, 9.541, 14.902], [3.363, 7.542, 16.93], [5.435, 0.282, 15.908], [3.284, 8.884, 16.656], [2.244, 6.746, 16.917], [6.704, 2.64, 14.537], [0.644, 5.331, 16.313], [8.911, 4.622, 16.435], [1.68, 6.22, 15.558], [10.197, 4.324, 16.088]]}, "structure_after_r2SCAN": {"cell_angstrom": [10.5, 10.5, 29.0], "elements": "O O O O O O Si O O O O O Si Si O O Si O O Si O O Si Si O O O Si O Si Si O O O O O Si O O O Si O O Si Si Si O Si Si Si Si Si O O Si Si O O O O O Si O O Si O O O O O O O Hf O Hf Hf O Hf Hf Hf O Hf O O O O O O O Hf Hf O Hf Hf O O O O Hf O O O Hf O O O O Hf O O O O O Hf O O O Hf Hf Hf O Hf O O O Hf Hf O O O O O O O O O O Hf Hf O O O Hf O B B O O B O O O B B O B O O O O O O B B", "tags": "11011101000011110100001111110101011001101010001011111001111110011000000121112121222212212121211121221121211211122111211112222122112212222121112211111111111111111111", "positions_angstrom": [[8.69, 4.134, 11.046], [3.111, 9.955, 12.641], [5.738, 10.232, 6.45], [7.548, 7.491, 12.83], [2.866, 5.359, 14.836], [4.412, 0.839, 10.815], [6.43, 6.566, 7.678], [0.146, 5.828, 11.621], [1.25, 0.537, 7.563], [0.655, 1.933, 5.442], [3.642, 8.702, 6.888], [6.142, 5.999, 9.2], [5.794, 2.702, 13.26], [4.913, 6.46, 10.166], [10.058, 1.348, 9.239], [5.519, 8.03, 14.3], [0.728, 7.141, 8.079], [2.278, 1.917, 9.555], [9.621, 7.134, 5.532], [8.644, 1.46, 8.417], [10.139, 5.967, 7.836], [3.02, 0.403, 5.77], [3.177, 4.093, 13.892], [10.174, 1.609, 12.523], [5.79, 9.604, 12.277], [8.765, 1.572, 11.722], [7.521, 6.271, 15.22], [7.772, 5.269, 16.468], [0.461, 9.756, 5.337], [6.013, 8.062, 12.75], [0.999, 1.764, 8.599], [2.602, 6.557, 11.564], [2.16, 6.698, 7.426], [0.911, 7.327, 9.65], [6.479, 2.914, 11.8], [4.944, 6.432, 6.963], [1.363, 0.512, 5.946], [7.694, 2.352, 9.414], [9.997, 0.936, 13.97], [7.773, 0.113, 8.191], [3.286, 0.631, 9.694], [8.379, 9.39, 6.02], [2.436, 2.802, 14.506], [7.14, 9.61, 7.077], [4.124, 10.233, 6.827], [3.674, 7.267, 7.598], [4.868, 1.366, 13.276], [10.28, 2.947, 6.427], [1.115, 7.049, 11.208], [8.419, 6.675, 13.923], [1.765, 9.877, 11.709], [7.869, 2.726, 10.982], [8.998, 5.245, 13.433], [0.056, 8.493, 7.483], [9.87, 8.713, 6.03], [4.55, 0.154, 12.281], [0.845, 0.702, 11.859], [0.932, 8.494, 11.95], [4.785, 3.897, 13.74], [4.657, 2.477, 17.092], [10.537, 3.217, 12.621], [9.252, 5.818, 6.48], [8.962, 2.128, 6.965], [5.35, 7.197, 11.54], [9.763, 4.591, 12.161], [9.746, 4.379, 5.836], [3.961, 7.389, 9.194], [6.796, 8.162, 7.741], [7.65, 5.815, 6.885], [4.055, 0.388, 8.321], [0.745, 3.134, 7.743], [2.328, 9.9, 10.172], [5.608, 6.351, 22.062], [8.184, 4.092, 19.296], [5.74, 8.706, 16.152], [5.613, 5.144, 18.365], [5.607, 2.467, 23.536], [7.307, 7.741, 19.228], [3.857, 3.763, 23.166], [1.881, 10.06, 17.204], [2.108, 2.468, 23.538], [7.359, 9.014, 23.163], [0.358, -0.016, 21.777], [7.357, 2.513, 21.581], [7.608, 1.336, 17.73], [5.61, 7.719, 23.534], [5.607, 10.159, 23.588], [9.569, 7.682, 14.417], [3.856, 2.512, 21.581], [1.82, 5.068, 18.25], [3.858, 9.013, 23.163], [5.937, 6.314, 19.906], [7.355, 3.763, 23.166], [0.514, 2.16, 19.413], [5.582, 8.803, 19.189], [1.943, 3.025, 18.228], [3.858, -0.015, 21.774], [4.902, 6.819, 17.111], [9.106, 6.349, 22.064], [0.361, 7.764, 21.577], [2.216, 1.334, 20.053], [9.019, 8.905, 19.481], [0.358, 9.011, 23.165], [10.812, 0.655, 18.112], [3.859, 5.236, 21.776], [7.505, 6.207, 17.784], [3.515, 0.39, 18.116], [2.107, 6.349, 22.061], [10.775, 8.676, 17.539], [1.799, 1.036, 15.913], [3.688, 4.686, 18.655], [9.108, 7.718, 23.534], [9.107, 10.16, 23.593], [6.308, 1.93, 16.236], [9.171, -0.157, 15.83], [2.144, 9.099, 19.328], [0.358, 2.511, 21.584], [8.99, 10.144, 17.761], [0.462, 8.041, 19.453], [3.868, 2.422, 18.88], [9.225, 6.228, 19.813], [5.609, 1.1, 22.063], [3.859, 7.762, 21.579], [2.107, 4.909, 23.589], [5.607, 4.909, 23.59], [7.3, 2.313, 19.51], [2.108, 1.099, 22.065], [9.109, 2.468, 23.538], [0.363, 2.922, 15.724], [5.396, 1.015, 19.932], [9.104, 4.909, 23.592], [7.356, 5.235, 21.776], [1.645, 6.405, 19.704], [7.361, 7.764, 21.578], [2.107, 7.718, 23.532], [7.36, -0.013, 21.775], [2.108, 10.159, 23.591], [4.046, 9.812, 19.705], [0.357, 3.763, 23.167], [10.484, 4.276, 19.064], [5.644, 3.436, 19.407], [9.108, 1.387, 19.948], [9.11, 1.101, 22.066], [0.355, 5.236, 21.778], [10.076, -0.102, 14.84], [3.132, 5.287, 11.521], [1.35, 7.168, 14.864], [2.672, 4.328, 12.365], [1.564, 2.261, 15.402], [6.623, 4.156, 16.744], [7.424, 8.803, 17.372], [4.152, 5.088, 10.64], [9.278, 4.887, 19.393], [0.343, 8.053, 14.717], [0.599, 9.418, 14.798], [3.66, 7.325, 16.892], [5.77, 0.075, 15.863], [3.591, 8.669, 16.624], [2.525, 6.552, 16.896], [6.882, 2.524, 14.429], [0.872, 5.184, 16.292], [9.154, 4.451, 16.312], [1.893, 6.081, 15.549], [10.454, 4.164, 16.031]]}, "notes_on_the_results": {"known_limit": "The melt's height was fixed by an assumed volume for each oxide, mostly near its crystal's, so the added thickness largely repeats that input, and says little about which volumes suit a glass. Also, the blank's own HfO₂ opens about two Si–O–Si bridges a cell, and leaves about four more oxygens on one Si, so a gain in bridges against the blank needn't mean that a layer makes any. "}, "run_times": ["melt and quench of 2 cells with the learned potential PET-MAD, 64 runs (164 atoms): 2,351 to 4,803 s each on 4 vCPUs (AMD EPYC, Intel Xeon).", "r²SCAN relaxation, 128 runs (164 atoms): 96 to 655 s each on 16 vCPUs (AMD EPYC, Intel Xeon).", "HSE06 single point, 4 runs (164 atoms): 414 to 902 s each on 16 vCPUs (AMD EPYC, Intel Xeon)."]}